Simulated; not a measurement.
{"formula": "CsLaTe2", "space_group": "R-3m", "property": "band gap", "method": {"name": "HSE06, without phonons or spin–orbit coupling, but for the values that name the coupling", "program": "dft", "known_error": "In our tests on 150 semiconductors to which it gave 1 to 4 eV, HSE06 missed the measured gap by 0.3 eV on average, and was up to about 1 eV too narrow in ionic ones."}, "notes": ["The change that spin–orbit coupling makes to the gap is from HSE06 made self-consistent with it.", "In our tests on 16 gaps under 4 eV, HSE06 with the coupling was 0.2 eV narrower than measured on average, and it can be 1 eV narrower in an ionic crystal.", "Coordinates of k are in the reciprocal axes of the conventional cell."], "values": {"band_gap_eV": 2.21, "gap_type": "indirect", "valence_top_at": "Γ", "conduction_bottom_at": "zone-boundary point k = (0, 0.5, 1)", "least_direct_gap_eV": 2.73, "least_direct_gap_at": "zone-boundary point k = (0, 0.5, 1)", "band_gap_with_spin_orbit_eV": 1.91, "least_direct_gap_with_spin_orbit_eV": 2.46}, "structure": {"cell": {"a": 4.729, "c": 26.561}, "sites": [["Cs", "3a", 0, 0, 0], ["La", "3b", 0, 0, 0.5], ["Te", "6c", 0, 0, 0.2329]], "relaxed_in": "r²SCAN+rVV10", "starting_structure": "a calculated one, made by putting other elements into a structure from the Materials Project or the Crystallography Open Database and relaxing it with the learned potential PET-OMat"}, "ground_state": {"method": "r²SCAN+rVV10", "program": "dft", "energy_above_hull_meV_per_atom": 0, "band_gap_eV": 1.89, "band_gap_with_spin_orbit_eV": 1.64, "magnetic_order": "none"}, "run_times": {"this_property": ["HSE06 single point with band energies, 2 runs (4 atoms): 8 s (25 k-points, bands at 1 k-point) and 11 s (50 k-points, bands at 2 k-points) on 16 vCPUs.", "HSE06+SOC single point with band energies (4 atoms, 25 k-points, bands at 1 k-point): 38 s on 16 vCPUs (Intel Xeon).", "Together these used 15 vCPU-minutes."]}}